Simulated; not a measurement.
{"fragment": "H", "formula": "H", "covered_by": "F*, 10 in the cell, or 9.8 a nm²", "face": "IrAl(110)", "about": "Part of a network of reactions for the thermal atomic layer deposition of IrAl on itself. The slab was cut from the crystal at rev-vdW-DF2's lattice (a = 3.006 Å), and is 6.5 Å thick, with its lowest 50% of atoms held and Al and Ir outermost. In rev-vdW-DF2 it had the lowest surface energy, by only 1 to 3%, of 8 endings of 5 low-index faces that aren't polar, each in its smallest cell, at chemical potentials midway between those of the film's equilibria with its two neighbouring solids. In rev-vdW-DF2's tests of this slab with Cl, CO and an adatom, a finer k-mesh than the energies' moved an energy of adsorption by up to 0.04 eV (2.2%), a wider cell (where the site was the same) by 0.02 eV (1.0%), and more held layers by 0.08 eV (4.1%), where the percentages are of those energies' mean size.", "method": "Plane-wave PAW DFT in our DFT code. rev-vdW-DF2 made the structures and vibrations, from starts that learned potentials proposed, and r²SCAN+rVV10, optB88-vdW and RPBE are single points on those structures. optB88-vdW is close kin to rev-vdW-DF2, so their agreement shows little. RPBE has no dispersion, so it binds large fragments too weakly, to the slab and to each other. A star marks what is adsorbed. Energies are electronic, with no zero-point energy unless they say so. PET-MAD ran with D3 dispersion. The slab is Al32Ir32, with its lowest 32 atoms held, in a cell of 1.02 nm² by 22.5 Å, with a dipole correction. Its k-mesh is 2×2 shifted for structures and 3×3 for energies, which are extrapolated from a Gaussian smearing of 0.2 eV. Each energy had a search for lower electronic states. rev-vdW-DF2's also tested for a magnet, and the other methods have spin only where it found one. In a bond or a structure the slab's atoms are marked (s) and the layer's (l), and z is from the slab's highest atom under the layer alone. Atoms count as bonded within 1.22 times the sum of their covalent radii plus 0.1 Å, and hollows of different stacking aren't told apart. Wavenumbers are with the slab held still, so by the reduced mass the stretch of a bond to one of its atoms is too low, by up to about half where that atom is much the lighter. The layer is held still too, so the stretch of a heavy atom's bond to one of its light atoms can be several times too low. The layer's copies are spectators, and whatever the equation names is added to them. Every structure has that same count, which stay whole on the slab but are arranged anew, and its energy is taken against the layer alone, as its own search arranged it, which needn't be the lowest way. What is added can squeeze the spectators into the rest of a small cell, which can cost more than on a wide face at this coverage. Only a metal atom that is added, bare or in a complex, may bond to spectators, and not if one of its ligands is their like. Any other bond to one counts as another species, and so as another step. Whether such a layer would form, or last at a process's temperature, isn't tested here.", "the_layer_alone_in_rev-vdW-DF2": {"copies_by_their_bonds": {"F to 1 Al": 4, "F to 2 Al and 1 Ir": 2, "F to 1 Al and 1 Ir": 2, "F to 2 Al": 2}, "it_rebuilds_the_face": "It moves atoms of the slab by up to about 1.5 Å."}, "known_errors": ["Against 9 binding energies of H, O and small molecules on Ru, Rh and Ir, derived from measurements, the mean absolute error was 0.33 eV (29% of the mean size) in rev-vdW-DF2, 0.49 (43%) in r²SCAN+rVV10, 0.33 (29%) in optB88-vdW and 0.29 (25%) in RPBE. In rev-vdW-DF2, all of them were too strong. RPBE's error is mostly that of NH₃ and two alkanes, which it binds too weakly or not at all. In rev-vdW-DF2, 7 differences between them of over 0.2 eV (0.61 on average) were 25% off, and 100% had the right sign. So rev-vdW-DF2 missed our pass mark (0.2 eV and 25%, with differences under 50% off and 85% right in sign). Trends between faces are barely tested. No measured case had a halogen, a precursor or a large ligand, or was on Mo or a compound.", "That check is of clean faces. Among spectators only two values were checked, water's binding among O on Ru and CO's barrier to burning among O on Rh (with 0.44 of a layer, against the measured 0.5), and the mean absolute error was 0.18 eV (20% of the mean size) in rev-vdW-DF2, 0.33 (37%) in r²SCAN+rVV10, 0.18 (21%) in optB88-vdW and 0.27 (30%) in RPBE. These are too few for a pass.", "A lower arrangement may exist. A fragment that is no step's reactant has seldom had such a start.", "Of 161 random states and tops on covered faces, a search twice as long from another seed found one lower by over 0.1 eV for 29 (18%), by 1.12 eV at most, and only a higher one for 25. It found one for 1 of the 2 that had none.", "In 14 random cases with no spin in the narrower cells, VASP's r²SCAN+rVV10 gave the saddles' heights over their two ends within 0.008 eV of this program's on average (1.0% of their mean size), and 0.04 eV at worst."], "search": "The learned potential PET-MAD relaxed 128 starts, and then 64 changes to the lowest. Some were set aside, as it bonded to a spectator (2 starts). Another learned potential relaxed the lowest again. DFT relaxed 5 of the proposed structures.", "reaction": "0.5 H2(g) → H*", "its_energy_eV": {"covered": {"rev-vdW-DF2": -0.78, "r²SCAN+rVV10": -1.03, "optB88-vdW": -0.69, "RPBE": -0.66, "range": "0.37 eV, 47% of their mean size (0.34 eV without RPBE)", "signs": "agree"}, "clean": {"rev-vdW-DF2": -0.62, "r²SCAN+rVV10": -0.73, "optB88-vdW": -0.57, "RPBE": -0.52}}, "rise_from_the_clean_face_eV": {"rev-vdW-DF2": -0.16, "r²SCAN+rVV10": -0.3, "optB88-vdW": -0.12, "RPBE": -0.15, "range": "0.18 eV, 99% of their mean size (0.18 eV without RPBE)", "signs": "agree"}, "in_rev-vdW-DF2": {"bonded": "H to 1 Ir", "bonded_on_the_clean_face": "H to 1 Ir", "bonds_to_the_slab_Å": {"H1–Ir(s)": [1.63]}, "bader_charge_e": -0.1, "work_function_eV": {"the_layer_alone": 6.72, "with_it": 6.62}, "wavenumbers_cm-1": "349 527 2032", "to_the_nearest_spectators_Å": ["H1–F(l) 2.83", "H1–F(l) 2.97", "H1–F(l) 3.02"], "structure_Å": "H1 0.00 0.00 0.07; Ir(s) 0.16 -0.18 -1.53; F(l) -2.09 1.90 0.18; F(l) 0.53 2.92 0.14; F(l) 2.27 -1.99 0.02"}, "notes_on_the_results": {"doubts": ["H*, with the layer, moves an atom of the slab by about 1.77 Å, so it doesn't simply lie on the face as that was cut."]}, "run_times": ["a search for a fragment's layers with the learned potential PET-MAD (84 atoms): 1,885 s on 16 vCPUs (AMD EPYC).", "anneals by molecular dynamics, and relaxations with a learned potential, and not DFT (74 atoms): 93 s on one shared H100.", "relaxations with a learned potential, and not DFT, 2 runs (74 to 75 atoms): 1 to 2 s each on one shared H100.", "rev-vdW-DF2 relaxation of a slab in our DFT code, 10 runs (74 to 75 atoms): 43 to 104 s each on 16 vCPUs (AMD EPYC).", "rev-vdW-DF2 single point on a slab in our DFT code, with a search for lower electronic states, 3 runs (74 to 75 atoms): 19 to 270 s each on 16 vCPUs (AMD EPYC, Intel Xeon).", "a search for a fragment's poses with the learned potential PET-MAD (65 atoms): 64 s on 16 vCPUs (Intel Xeon).", "a search for a fragment's poses among spectators with the learned potential PET-MAD (75 atoms): 358 s on 16 vCPUs (AMD EPYC).", "r²SCAN+rVV10 single point on a slab in our DFT code, with a search for lower electronic states, 2 runs (74 to 75 atoms): 96 to 132 s each on 16 vCPUs (AMD EPYC).", "optB88-vdW single point on a slab in our DFT code, with a search for lower electronic states, 2 runs (74 to 75 atoms): 28 to 44 s each on 16 vCPUs (AMD EPYC).", "RPBE single point on a slab in our DFT code, with a search for lower electronic states, 2 runs (74 to 75 atoms): 35 to 45 s each on 16 vCPUs (AMD EPYC, Intel Xeon).", "rev-vdW-DF2 force constants of an adsorbate by finite differences in our DFT code (75 atoms): 77 s on 16 vCPUs (Intel Xeon)."]}